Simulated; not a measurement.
{"material": "amorphous Sb₂₉Ge₂₈Si₆S₃₇", "nominal_atomic_percent": {"Ge": 28.0, "S": 37.0, "Sb": 29.0, "Si": 6.0}, "how_its_cells_were_made": "A learned potential (a NEP) cooled 6 melts of about 100 atoms (starting temperature 1200 K) at 0.7 K/ps, under 0.3 GPa, and another, PET-MAD, annealed them. VASP, in r²SCAN+rVV10 without spin, then relaxed each glass's atoms and volume at 0 K. The melts were cooled under a load, which was chosen to bring six trial glasses near their measured densities. So fast a quench leaves more disorder than a real glass has, and the composition may really crystallise or unmix.", "cell": "Number 3 of 6. One cell's values scatter about the glass's.", "atoms_in_the_cell": {"Ge": 27, "S": 36, "Sb": 28, "Si": 6}, "structure": {"method": "A learned potential's quench, last relaxed in r²SCAN+rVV10 by our DFT code.", "cubic_cell_side_angstrom": 13.804, "positions_angstrom": {"Ge": [[2.72, 7.51, 10.94], [11.29, 11.88, 10.09], [10.57, 6.98, 6.25], [2.72, 7.53, 13.46], [11.59, 2.43, 10.89], [1.51, 4.76, 7.34], [5.64, 2.6, 6.51], [2.67, 1.08, 3.36], [6.18, 12.62, 0.02], [8.11, 5.2, 4.47], [8.56, 0.76, 6.11], [13.63, 6.47, 8.06], [4.87, 4.56, 13.6], [10.44, 13.05, 3.74], [2.48, 6.53, 3.18], [11.4, 6.15, 4.11], [2.94, 5.29, 5.35], [6.32, 1.13, 12.83], [12.93, 7.68, 12.71], [4.39, 11.2, 0.89], [7.72, 3.89, 6.55], [10.16, 5.34, 12.84], [4.99, 6.7, 8.31], [12.74, 0.88, 12.65], [11.9, 9.01, 6.52], [1.78, 12.92, 4.79], [6.04, 5.0, 3.12]], "S": [[9.31, 2.45, 7.31], [3.17, 0.0, 6.41], [6.37, 8.69, 8.63], [3.15, 8.18, 7.98], [11.92, 1.5, 0.94], [0.59, 12.86, 1.64], [4.66, 2.57, 12.42], [4.75, 11.5, 8.19], [6.81, 0.61, 10.69], [7.62, 5.32, 8.26], [2.93, 11.98, 13.11], [3.69, 0.78, 1.36], [0.63, 2.74, 6.95], [0.92, 2.39, 2.73], [12.57, 13.5, 9.07], [6.4, 0.42, 6.68], [1.2, 11.21, 7.9], [6.71, 4.2, 1.11], [9.98, 12.88, 6.09], [2.91, 4.51, 9.08], [8.33, 1.31, 3.95], [7.83, 12.81, 1.56], [1.21, 1.25, 12.74], [3.79, 9.57, 11.01], [0.13, 8.02, 6.39], [0.36, 11.24, 11.29], [9.55, 3.21, 12.21], [9.13, 12.34, 9.46], [13.28, 4.97, 4.29], [9.92, 4.58, 3.32], [5.02, 5.93, 6.03], [12.49, 0.27, 4.2], [2.29, 13.68, 9.75], [13.07, 4.22, 11.22], [9.67, 13.71, 12.62], [7.15, 11.34, 12.21]], "Sb": [[6.7, 3.84, 10.1], [0.8, 8.64, 3.11], [2.38, 5.14, 0.85], [4.39, 2.56, 8.86], [13.78, 8.26, 10.09], [0.85, 9.27, 0.27], [12.76, 5.1, 13.48], [6.52, 13.39, 3.61], [7.37, 7.84, 11.75], [3.2, 10.99, 3.26], [4.22, 3.17, 4.29], [8.6, 9.42, 3.46], [8.08, 7.59, 5.66], [9.82, 6.77, 10.59], [8.68, 1.69, 0.28], [10.45, 8.76, 12.61], [4.94, 7.59, 3.04], [8.74, 7.07, 0.48], [11.89, 8.01, 2.31], [5.1, 8.61, 0.33], [5.21, 6.0, 11.25], [11.37, 5.09, 7.93], [12.32, 3.29, 5.83], [11.29, 10.18, 4.11], [7.32, 11.15, 5.32], [11.18, 9.37, 9.12], [4.82, 9.69, 5.14], [12.2, 12.02, 12.62]], "Si": [[2.87, 12.51, 8.05], [13.35, 0.82, 2.35], [8.21, 12.92, 11.26], [2.08, 13.66, 0.28], [0.55, 12.45, 9.55], [4.45, 9.52, 8.99]]}}, "density": {"method": "The volume that VASP's r²SCAN+rVV10 gave after the learned potential's quench.", "known_error": "It was about 4% under the measured density in 32 chalcogenide glasses and films.", "g_per_cm3": 4.23}, "thermal_conductivity": {"method": "Calculated by the harmonic theory of Allen and Feldman, in r²SCAN+rVV10 without spin, by our plane-wave PAW DFT code. That relaxed the cell's atoms again at its volume, to 0.003 eV/Å, and found its force constants by perturbation theory, at 300 eV and Γ. They were interpolated to 4×4×4 wavevectors. The long-ranged forces of the Born charges are left out in this cell, where the filled and empty levels at that k-point, which may be a defect's, lie within 0.5 eV, and the levels there are smeared by 0.05 eV. A mode's diffusivity sums its couplings to the others by the heat flux, and we gave that sum's delta function a Gaussian's standard deviation of 0.52 meV, which is four spacings of the lower half of the modes. The modes have Bose–Einstein statistics, and the structure is frozen at every temperature. Anharmonicity, the long free paths of sound waves, any electrons' heat and a film's interfaces are left out.", "known_error": "It usually reads low, and it failed its check on changes. For about 35 chalcogenide glasses and films at room temperature, it gave a median of about 0.75 of the measured value, and 0.6 to 1.15 for eight in ten. Most bulk selenides read about 0.7, as did Ge₂Sb₂Te₅, the best-measured film, while one laboratory's films and two Te-rich glasses mostly read high. It followed the changes among bulk Ge–Ga–Se glasses, but among like tellurides it did worse than assuming none. Other temperatures are unchecked, and many such glasses soften or crystallise below 600 K.", "at_300_k_w_per_m_k": 0.168, "along_x_y_and_z_at_300_k_w_per_m_k": [0.184, 0.164, 0.157], "by_temperature_w_per_m_k": {"100 K": 0.149, "150 K": 0.16, "200 K": 0.165, "250 K": 0.167, "300 K": 0.168, "400 K": 0.17, "500 K": 0.171, "600 K": 0.171}}, "run_times": ["r²SCAN+rVV10 relaxation, perturbation theory and Allen–Feldman sums in our DFT code (97 atoms): 562 s on 16 vCPUs (AMD EPYC)."]}